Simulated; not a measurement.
{"formula": "Ru2Rh3Pt3", "space_group": "Immm", "property": "orbital make-up of the electronic states", "method": {"name": "r²SCAN, with Löwdin's projections of the states", "program": "our DFT code", "known_error": "In our tests on 61 crystals, our DFT code and VASP agreed within 0.05 eV on a centre and 1 point on a share nine times in ten, but another choice of orbitals often changes a share by 10 to 60% of itself, and typically moves a centre by 0.1 eV, or by 0.3 for an early metal's d and 0.7 for a metal's p."}, "notes": ["Our DFT code projects the states on free atoms' orbitals, made orthogonal by Löwdin's method, and our own script averages over energy, so counts and shares are approximate.", "A shell's centre is the mean energy of the middle 80% of its filled states, over all its element's atoms, and its marks are the means around their 10% and 90% points. Its count includes its share of the bonds, so a formally empty shell has one too.", "Energies are from the Fermi level, and states are counted down to −12 eV. A shell may have gaps between its marks, so its centre is a mean and needn't be a level. Weight in a distant band can pull a mark far out, and the centre too.", "Densities of states are of both spins, and are converged to about 5%, except beside narrow peaks and in dips. Those at the Fermi level are averaged over about 0.1 eV, so beside a steep edge they take in its tail.", "The rest of the states lies in shells that aren't named, such as most elements' outer s, or in no orbital, as between the atoms. Most metals' empty p shells aren't projected on, so their neighbours' counts and shares take in part of that weight.", "These states are calculated without spin–orbit coupling, which would split Pt 5d."], "values": {"filled_shells": {"Ru 4d": {"electrons_per_atom": 7.1, "centre_eV": -3.23, "lower_mark_eV": -6.1, "upper_mark_eV": -0.7}, "Rh 4d": {"electrons_per_atom": 8.2, "centre_eV": -2.94, "lower_mark_eV": -5.9, "upper_mark_eV": -0.6}, "Pt 5d": {"electrons_per_atom": 8.8, "centre_eV": -3.99, "lower_mark_eV": -6.2, "upper_mark_eV": -1.1}}, "states_at_the_fermi_level_per_eV_per_atom": 0.99, "mean_states_per_eV_per_atom_in_ranges_from_the_fermi_level": {"−1.5 to 0 eV": 1.16, "−0.3 to 0 eV": 1.07, "0 to 0.3 eV": 1.06, "0 to 1.5 eV": 1.02}, "shares_at_the_fermi_level_percent": {"Rh 4d": 43, "Pt 5d": 27, "Ru 4d": 25, "the rest": 5}, "states_at_the_fermi_level_per_eV_per_atom_of_its_element": {"Ru 4d": 1.0, "Rh 4d": 1.12, "Pt 5d": 0.7}}, "structure": {"cell": {"a": 3.829, "b": 3.83, "c": 15.519}, "sites": [["Ru", "4i", 0, 0, 0.2506], ["Rh", "2a", 0, 0, 0], ["Rh", "4j", 0.5, 0, 0.3696], ["Pt", "2c", 0.5, 0.5, 0], ["Pt", "4j", 0.5, 0, 0.1283]], "relaxed_in": "r²SCAN", "starting_structure": "a calculated one from the Alexandria database"}, "ground_state": {"method": "r²SCAN", "program": "our DFT code", "energy_above_hull_meV_per_atom": 9, "magnetic_order": "none"}, "notes_on_the_results": {"notes": ["Within 1.5 eV of the Fermi level the density of states, per eV and atom and averaged over about 0.1 eV, is highest (1.59) at +0.65 eV. Within 1.5 eV of the Fermi level it is lowest (0.29) at the upper end of that range."]}, "run_times": {"this_property": ["Our DFT code, r²SCAN single point with density of states (8 atoms, 10×10×10 k-mesh, 18×18×18 k-mesh for the density of states): 52 s on 16 vCPUs (AMD EPYC)."]}}